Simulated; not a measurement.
{"formula": "BaSr3Au", "space_group": "Pm-3m", "property": "Mössbauer parameters", "of": {"nucleus": "197Au"}, "method": {"name": "r²SCAN", "program": "dft", "known_error": "In our tests on ten salts, and no alloy, its splittings missed the measured ones by 0.4 mm/s on average, and by as much where they were small."}, "notes": ["The parameters are for atoms at rest. They are calculated with harder PAW data than usual. Velocities are for the γ ray of 77.3 keV.", "The line was fitted to shifts from −1.47 to +2.45 mm/s, so one outside that range may be further off.", "The values leave out spin–orbit coupling."], "structure": {"cell": {"a": 6.254}, "sites": [["Ba", "1a", 0, 0, 0], ["Sr", "3c", 0, 0.5, 0.5], ["Au", "1b", 0.5, 0.5, 0.5]], "relaxed_in": "r²SCAN", "starting_structure": "a calculated one from the Alexandria database"}, "values": {"sites": {"Au": {"isomer_shift_mm_per_s": null, "quadrupole_splitting_mm_per_s": 0}}}, "ground_state": {"method": "r²SCAN", "program": "dft", "energy_above_hull_meV_per_atom": 8, "magnetic_order": "none"}, "notes_on_the_results": {"notes": ["At Au the isomer shift comes out as +8.49 mm/s.", "By Löwdin's projections, Au's d orbitals hold 9.68 electrons. These counts move charge from anions to cations, so they compare only between sites with like neighbours, and to about 0.03 electron.", "The isomer shift is against a source in Pt, from the density at the nucleus by a straight line that is fitted to the measured shifts of 12 sites. It misses those by nearly a fifth of their range, so the shift isn't given as a value."]}, "run_times": {"this_property": ["r²SCAN single point with electric field gradients, 2 runs (5 atoms, 800 eV cutoff): 28 s (864 k-points) and 46 s (13×13×13 k-mesh) on 4 vCPUs (AMD EPYC).", "r²SCAN single point (5 atoms, 500 k-points): 9 s on 4 vCPUs (AMD EPYC).", "Together these used 5.5 vCPU-minutes."]}}